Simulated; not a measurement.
{"formula": "Hf6TiSb2", "space_group": "P-62m", "property": "electric field gradients and quadrupole couplings", "method": {"name": "r²SCAN", "program": "dft", "known_error": "In our tests on 74 crystals, 83 quadrupole couplings of various elements lay typically 10% from the measured ones, and within 25% four times in five, though small ones can be far off."}, "notes": ["The gradients are for atoms at rest. Vzz is the tensor's principal value of largest size. A coupling is the size of eQVzz/h, for the isotope's tabulated quadrupole moment Q (Stone, IAEA, INDC(NDS)-0833, 2021). A site's number counts its element's sites in the structure's order.", "Spin–orbit coupling is left out, which can move the gradients at and beside Hf and Sb. In our tests it moved some heavy elements' by next to nothing, and Bi's in Bi₂Se₃ by over half."], "caution": "Some of these results are doubtful; see the notes after them.", "structure": {"cell": {"a": 7.623, "c": 3.861}, "sites": [["Hf", "3f", 0.3972, 0, 0], ["Hf", "3g", 0.7564, 0, 0.5], ["Ti", "1a", 0, 0, 0], ["Sb", "2d", "1/3", "2/3", 0.5]], "relaxed_in": "r²SCAN", "starting_structure": "a calculated one from the Alexandria database"}, "values": {"sites": {"Hf1": {"Vzz_1e21_V_per_m2": -19.2, "asymmetry": 0.31, "isotope": "177Hf", "quadrupole_coupling_size_MHz": 1563, "highest_NQR_line_MHz": 332}, "Hf2": {"Vzz_1e21_V_per_m2": -6.81, "asymmetry": 0.36, "isotope": "177Hf", "quadrupole_coupling_size_MHz": 555, "highest_NQR_line_MHz": 117}, "Ti": {"Vzz_1e21_V_per_m2": 1.82, "asymmetry": 0.0, "isotope": "49Ti", "quadrupole_coupling_size_MHz": 10.8, "highest_NQR_line_MHz": 2.32}, "Sb": {"Vzz_1e21_V_per_m2": 1.47, "asymmetry": 0.0, "Vzz_axis": "along c", "isotope": "121Sb", "quadrupole_coupling_size_MHz": 19.3, "highest_NQR_line_MHz": 5.78}}}, "ground_state": {"method": "r²SCAN", "program": "dft", "energy_above_hull_meV_per_atom": 42, "magnetic_order": "none"}, "notes_on_the_results": {"notes": ["By Löwdin's projections, Sb's p orbital along the axis of Vzz holds 1.24 electrons, and the two across it 1.26 each on average. These counts move charge from anions to cations, so they compare only between sites with like neighbours, and to about 0.03 electron. In our tests an imbalance of under 0.2 electron followed the gradient poorly.", "At Hf1, Hf2 and Ti, a coarser mesh of k-points may change the gradient by up to a quarter, or by 0.04 × 10²¹ V/m² where it is small."]}, "run_times": {"this_property": ["r²SCAN single point with electric field gradients (9 atoms, 2,541 k-points): 46 s on 16 vCPUs (Intel Xeon).", "r²SCAN single point with electric field gradients (9 atoms, 1,377 k-points): 2.0 min on 4 vCPUs (Intel Xeon).", "r²SCAN single point (9 atoms, 637 k-points): 83 s on 4 vCPUs (Intel Xeon).", "Together these used 26 vCPU-minutes."]}}